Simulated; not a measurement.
{"formula": "Yb3Ga5O12", "space_group": "Ia-3d", "property": "lattice thermal conductivity", "of": {"temperature_K": 300}, "method": {"name": "the phonons' Boltzmann equation with three-phonon, four-phonon and isotope scattering but none by spins, and wave-like tunnelling between branches, on forces from r²SCAN", "program": "The DFT code, phono3py 4.13 and FourPhonon 1.3, with our own scripts for the force constants and the isotopes' scattering", "known_error": "In our test of r²SCAN near 300 K on 44 crystals that are bonded in three dimensions, it lay typically 13% above single crystals' measured values and 50% above polycrystals', and one in ten was off by a factor of 2. None of those was a metal or a magnet, or held hydrogen. Our tests used an earlier version of our scripts."}, "notes": ["The crystal is taken as perfectly ordered, and any mixing of its elements on one kind of site, as in a solid solution, would usually lower the conductivity, and greatly if their masses differ widely.", "The conductivity is a mean over directions, for the perfect lattice as it is at 0 K, whether or not that survives to this temperature.", "The force constants were fitted to the forces in 18 randomly displaced supercells, with Born charges found by perturbation theory with PBEsol+U, on the crystal as relaxed in that, with a U of 5.4 eV on Yb.", "The strongest bonds set the cubic forces' share, which says little of a loosely held atom.", "The carriers' medians are weighted by the heat that each mode carries, and that of the free path needn't be the product of the other two. These medians follow whichever modes still carry the heat, so more scattering can raise them.", "Branches are counted from the lowest at each wavevector.", "The phonons' mesh has 125 wavevectors, and a listed mode's share of the heat is that of all its equivalent wavevectors together. The modes nearest Γ also stand for the longer waves that the mesh misses, so their shares, and those of the lowest frequencies, depend on the mesh.", "Tunnelling between branches is in the conductivity, and is left out of the shares of the heat and of the medians.", "An element's sites are numbered in the order in which the structure lists them.", "The heat capacity and the diffusivity too are the vibrations' alone.", "Wavevectors q are in the reciprocal axes of the conventional cell.", "The values leave out spin–orbit coupling.", "The remaining notes are on the crystal's structure and ground state.", "r²SCAN binds trivalent Yb too weakly, by about 0.6 eV for each Yb atom beyond its usual error, and divalent YbCl₂ by 0.4, in our tests against measurement. It also puts Yb's filled 4f levels too high, which narrows the gap of a compound of divalent Yb or closes it.", "Beside the open 4f shell of trivalent Ce, Eu or Yb, the gap in r²SCAN usually opens at the 4f levels, and was 4 to 8 times too narrow in our tests on five oxides.", "With spin–orbit coupling a gap in r²SCAN is usually too narrow, so it needn't be nearer the real one than the gap without.", "r²SCAN can choose the wrong magnetic order, or give one to a crystal that really has none."], "caution": "Some of these results are doubtful; see the notes after them.", "values": {"conductivity_W_per_m_K": 6.8, "isotopically_pure_conductivity_W_per_m_K": 6.8, "conductivity_in_100_nm_grains_W_per_m_K": 3.3, "frequency_below_which_heat_is_carried_in_100_nm_grains_cm-1": {"50%": 55, "90%": 168}, "percent_of_heat_by_the_lowest_three_branches_in_100_nm_grains": 67, "lattice_thermal_diffusivity_mm2_per_s": 2.4, "isochoric_heat_capacity_MJ_per_m3_K": 2.8, "heat_carriers": {"median_free_path_nm": 190, "median_speed_km_per_s": 3.2, "median_lifetime_ps": 37, "percent_of_heat_capacity_that_carries_half_the_heat": 0.18}, "frequency_below_which_heat_is_carried_cm-1": {"50%": 45, "90%": 88}, "percent_of_heat_by_frequency_cm-1": {"0 to 40": 36, "40 to 60": 42, "60 to 80": 11, "80 to 100": 3, "100 to 120": 1, "120 to 140": 2, "140 to 160": 1, "over 160": 4}, "percent_of_heat_by_branch": {"1": 24, "2": 37, "3": 25, "4": 2, "5": 1, "6": 1, "7 to 240": 11}, "modes_that_carry_the_most_heat": [{"branch": 3, "at": "q = (1/5, 1/5, 0)", "equivalent_wavevectors": 12, "frequency_cm-1": 47, "speed_km_per_s": 5.9, "lifetime_ps": 42, "percent_of_heat": 19.8}, {"branch": 2, "at": "q = (1/5, 1/5, 0)", "equivalent_wavevectors": 12, "frequency_cm-1": 27, "speed_km_per_s": 3.4, "lifetime_ps": 120, "percent_of_heat": 19.2}, {"branch": 1, "at": "q = (1/5, 1/5, 0)", "equivalent_wavevectors": 12, "frequency_cm-1": 25, "speed_km_per_s": 3.2, "lifetime_ps": 67, "percent_of_heat": 9.4}, {"branch": 2, "at": "q = (2/5, 1/5, 1/5)", "equivalent_wavevectors": 24, "frequency_cm-1": 45, "speed_km_per_s": 3.1, "lifetime_ps": 35, "percent_of_heat": 6.7}, {"branch": 1, "at": "q = (2/5, 1/5, 1/5)", "equivalent_wavevectors": 24, "frequency_cm-1": 44, "speed_km_per_s": 3.1, "lifetime_ps": 26, "percent_of_heat": 4.9}, {"branch": 2, "at": "q = (2/5, 0, 0)", "equivalent_wavevectors": 6, "frequency_cm-1": 37, "speed_km_per_s": 3.2, "lifetime_ps": 61, "percent_of_heat": 3.5}, {"branch": 1, "at": "q = (2/5, 0, 0)", "equivalent_wavevectors": 6, "frequency_cm-1": 37, "speed_km_per_s": 3.2, "lifetime_ps": 61, "percent_of_heat": 3.5}, {"branch": 2, "at": "q = (3/5, 1/5, 0)", "equivalent_wavevectors": 24, "frequency_cm-1": 57, "speed_km_per_s": 2.8, "lifetime_ps": 25, "percent_of_heat": 3.5}], "heat_capacity_weighted_anharmonic_linewidth_percent_of_frequency": 1.8, "cubic_forces_at_classical_thermal_displacements_percent_of_harmonic": 15, "four_phonon_percent_of_heat_carrying_phonons_scattering": 3, "tunnelling_percent_of_conductivity": 15}, "measured": ["Measured: thermal conductivity 6.5 W/(m K) (garnet, single crystal, 300 K).", "Measured: thermal conductivity 6.5 W/(m K) (300 K)."], "structure": {"cell": {"a": 12.192}, "sites": [["Yb", "24c", 0.125, 0, 0.25], ["Ga", "16a", 0, 0, 0], ["Ga", "24d", 0.375, 0, 0.25], ["O", "96h", 0.0269, 0.0567, 0.6503]], "relaxed_in": "r²SCAN", "starting_structure": "a calculated one from the Materials Project"}, "ground_state": {"method": "r²SCAN", "program": "dft", "energy_above_hull_meV_per_atom": 0, "magnetic_order": "antiferromagnetic", "kind_of_order_is_decided_in_this_method": false}, "notes_on_the_results": {"notes": ["The isotopes' scattering is by Tamura's formula, with each atom's density of modes from our own sum over 4,166 wavevectors, in place of phono3py's widths.", "The forces are those of the antiferromagnetic state that was calculated, at 0 K. Its spins then have less symmetry than the crystal, so the fit averages the force constants over their domains, and misses the harmonic forces by 0.7%. Heat that the spins carry is left out, and so is their scattering of phonons. That scattering would lower the lattice's part, above all where the spins are disordered. In our test at 300 K, MnF₂, MnO and MnTe, and NiO and Fe₂O₃ with a U, came out at 0.7 to 1.4 times their measured conductivities, but Cr₂O₃ at 3.4 times.", "The conductivity may not be converged, since in the relaxation-time approximation it changes by 11% between a coarser mesh of phonons and this one.", "The conductivity would be 3% higher without four-phonon scattering, and unchanged in the relaxation-time approximation.", "Our own correction for the longest sound waves, which phono3py's mesh samples poorly, gives 21% of the conductivity.", "The grains' walls are taken to scatter every phonon. The conductivity in grains includes 0.98 W/(m K) of tunnelling, which was calculated again with the walls' scattering added to the modes' widths.", "Tunnelling isn't calculated again for the mean values without four-phonon scattering and with one isotope of each element, but is held at 1.00 W/(m K).", "By the fitted force constants, the lowest optical mode at Γ is 85 cm⁻¹, with 83% of its kinetic energy on Yb and 11% on Ga; and the lowest mode of the waves that double the cell, at N, is 60 cm⁻¹, moving the atoms mostly across the wavevector, with 57% of its kinetic energy on Yb, 28% on Ga (17% on Ga2 and 12% on Ga1) and 15% on O. A mode can be low because its atoms are heavy, so these shares needn't show which atom is held most loosely.", "The fitted force constants give no imaginary phonon.", "Its stability wasn't tested further by a spectrum from frozen waves.", "The remaining notes are on the crystal's structure and ground state.", "The magnetic order is undecided, since the lowest states are too close to rank with confidence.", "The gap depends on the order: in r²SCAN and on the same k-points, another state, with a net moment of 1.0 μB per formula unit, has a gap that is 0.05 eV narrower.", "The ground state's band edges weren't searched for again with spin–orbit coupling, so its gap with that may be too wide."]}, "run_times": {"this_property": ["Drawing of randomly displaced supercells: 6 s on 4 vCPUs (AMD EPYC).", "r²SCAN single point, 20 runs (spin-polarised): from 2.2 min (240 atoms, 2 k-points) to 15 min (240 atoms, 12 k-points) on 16 vCPUs (Intel Xeon), summing to 2.2 h.", "r²SCAN single point, 2 runs (400 atoms, 2×2×2 k-mesh, spin-polarised): 11 to 12 min each on 32 vCPUs (Intel Xeon).", "PBEsol+U single point, 3 runs (80 atoms, spin-polarised): from 4.0 min (3×3×3 k-mesh) to 8.3 min (54 k-points) on 16 vCPUs (Intel Xeon), summing to 18 min.", "PBEsol+U search for the lowest filling of the orbitals (80 atoms, 2×2×2 k-mesh, spin-polarised, light settings): 8.0 min on 32 vCPUs (Intel Xeon).", "PBEsol+U relaxation (80 atoms, 3×3×3 k-mesh, spin-polarised, 5 steps): 14 min on 16 vCPUs (Intel Xeon).", "PBEsol+U single point with band energies, 2 runs (80 atoms, 54 k-points, spin-polarised): 12 min (bands at 14 k-points) and 15 min (bands at 10 k-points) on 16 vCPUs (Intel Xeon).", "PBEsol+U DFPT permittivity and Born charges with their ground state (80 atoms, 3×3×3 k-mesh, 4×4×4 k-mesh for the field's response in a reduced basis, spin-polarised): 36 min on 32 vCPUs (Intel Xeon).", "phono3py and FourPhonon, phonon Boltzmann transport with three-phonon scattering and randomly sampled four-phonon processes, after a fit of force constants to given forces (80 atoms, 125 three-phonon q-points): 10 min on 60 vCPUs (AMD EPYC).", "Together these used 97 vCPU-hours."]}}